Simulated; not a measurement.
{"formula": "Ba2InRhO6", "space_group": "Fm-3m", "property": "magnetic ordering temperature, exchange couplings and magnons", "method": {"name": "r²SCAN linear response, with a classical Monte Carlo", "program": "The DFT code and UppASD 6.0.2"}, "notes": ["These values belong to the calculated collinear order, which may well not be the real one, and another order would have others.", "The spins are turned slightly, with all the electrons free to relax, and the energy is mapped on E = −Σ J e·e over pairs of unit vectors, so a positive J favours parallel spins.", "The Curie–Weiss temperature is much rougher than an ordering temperature, and can have the wrong sign where couplings compete.", "A coupling's neighbours are the number of such pairs that an atom of its first site has, on average.", "The remaining notes are on the crystal's structure and ground state.", "Without a U, r²SCAN can turn an insulating oxide or halide with moments into a metal.", "r²SCAN can give a metal moments that are too large, or that the real one lacks, and can choose the wrong order."], "caution": "Some of these results are doubtful; see the notes after them.", "values": {"curie_temperature_K": 196, "mean_field_temperature_K": 255, "curie_weiss_temperature_K": 255, "model_keeps_the_order": true, "magnon_bandwidth_meV": 94, "spin_wave_stiffness_meV_Å2": 315, "exchange_stiffness_pJ_per_m": 1.8, "mean_spins_with_what_they_induce_μB": {"Rh": 2.0}, "chief_couplings": [{"pair": "Rh–Rh", "distance_Å": 5.8, "neighbours": 12, "J_meV": 6.08}, {"pair": "Rh–Rh", "distance_Å": 8.21, "neighbours": 6, "J_meV": -0.8}, {"pair": "Rh–Rh", "distance_Å": 10.05, "neighbours": 24, "J_meV": -0.07}]}, "structure": {"cell": {"a": 8.207}, "sites": [["Ba", "8c", 0.25, 0.25, 0.25], ["In", "4a", 0, 0, 0], ["Rh", "4b", 0.5, 0.5, 0.5], ["O", "24e", 0.2605, 0, 0]], "relaxed_in": "r²SCAN", "starting_structure": "a calculated one from the Alexandria database"}, "ground_state": {"method": "r²SCAN", "program": "dft", "energy_above_hull_meV_per_atom": 8, "magnetic_order": "ferromagnetic"}, "notes_on_the_results": {"notes": ["An oxide or a halide without a gap is often a false metal, whose couplings can be far from the real crystal's.", "In this calculation it is a metal. The moment on O (0.15 μB) counts as induced, and not as a spin. Induced moments are by Hirshfeld's partitioning.", "All of one atom's couplings add up to: Rh +66.0 meV. The model fades them out between 12 and 24 Å, and each sum is of the faded ones, though the chief couplings are given whole.", "In the model this order is stable against every small turn, so no spiral, canting or other order lies lower.", "The magnons are from linear spin-wave theory without anisotropy. The higher magnons would be broadened by the electrons' spin flips.", "The response is on a k-mesh of 729 points, with a smearing of 0.1 eV.", "A metal's distant couplings converge slowly. In our test on 142 metals of up to 16 atoms, by the force theorem, a k-mesh 1.5 times as fine, with the couplings faded out by 36 Å, changed the mean-field temperature by a median 1%. It changed those stiffnesses and magnon speeds that we would give as values by a median 3%, and one in ten by over 14%, and it reversed the order's stability against small turns in 9 of the metals.", "The remaining notes are on the crystal's structure and ground state.", "The Rh ions lie on a symmetry axis and, by a rough count from the net moment, may have their d level partly filled. Uniform strains that split it led to no clearly lower state, but no run started from a Jahn–Teller distortion that alternates from ion to ion. So r²SCAN could have missed a gap that needs such a distortion, or an order of the orbitals or charges.", "The ground state leaves out spin–orbit coupling, which is strong on Rh, and can change or remove the moments, and with them the order and any gap."]}, "run_times": {"this_property": ["r²SCAN single point with exchange couplings (10 atoms, 9×9×9 k-mesh, spin-polarised): 3.7 min on 4 vCPUs (Intel Xeon).", "UppASD, classical Heisenberg Monte Carlo temperature scan with the model's ground state and spin waves (1 spin and 214 couplings per cell, supercells of some thousands of spins): 2.3 min on 2 vCPUs (AMD EPYC).", "Together these used 20 vCPU-minutes."]}}